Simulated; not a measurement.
{"formula": "K4Ce3DyS8", "space_group": "R-3m", "property": "refractive index and optical absorption", "method": {"name": "r²SCAN+rVV10 by independent particles, moved to HSE06's gap, without excitons, local fields, phonons or spin–orbit coupling", "program": "our DFT code", "known_error": "We have no test on magnets or with 4f electrons held in the core, and in our tests on 54 other crystals with direct gaps over 1.2 eV, it missed the refractive index measured below the gap by 3% on average."}, "notes": ["Spin–orbit coupling, which is left out, splits a partly filled f shell, and may change the gap and this spectrum markedly.", "The onsets share the error of HSE06's gap. We have no test on such magnets, and in our tests on 44 magnetic insulators of 3d metals HSE06 missed the measured gap by 0.7 eV on average.", "The remaining notes are on the crystal's structure and ground state.", "Dy is calculated as trivalent, with its 4f electrons held in the core, so their moment and levels are left out. Its PAW file is pslibrary's, regenerated with an added f projector that was set by agreement with VASP.", "r²SCAN leaves the 4f electron of trivalent Ce at the Fermi level, which can make an insulator a metal. A partly filled 4f shell has several states in r²SCAN, and a calculation can end in one that is up to 0.1 eV per atom above the lowest.", "Beside the open 4f shell of trivalent Ce, Eu or Yb, the gap in r²SCAN+rVV10 usually opens at the 4f levels, and was 4 to 8 times too narrow in our tests on five oxides.", "r²SCAN+rVV10 can choose the wrong magnetic order, or give one to a crystal that really has none."], "caution": "The crystal's structure or ground state is in some doubt; see the notes after the results.", "values": {"refractive_index_at_long_wavelengths": 2.01, "electronic_permittivity": 4.05, "refractive_index_at_589_nm": 2.07, "refractive_index_at_589_nm_by_polarisation": {"across c": 2.11, "along c": 1.99}, "birefringence_at_long_wavelengths": 0.104, "birefringence_at_589_nm": 0.124, "abbe_number": 21, "onset_of_direct_absorption_at_1_per_μm_eV": 2.96, "onset_above_band_gap_eV": 0.09, "onset_of_direct_absorption_at_10_per_μm_eV": 5.43, "direct_absorption_at_589_nm_per_μm": 0, "efficiency_of_an_ideal_solar_cell_0.5_μm_thick_by_direct_absorption_percent": 4.6}, "structure": {"cell": {"a": 8.338, "c": 21.783}, "sites": [["K", "3a", 0, 0, 0], ["K", "9e", 0.5, 0, 0], ["Ce", "9d", 0.5, 0, 0.5], ["Dy", "3b", 0, 0, 0.5], ["S", "6c", 0, 0, 0.2372], ["S", "18h", 0.162, 0.838, 0.5691]], "relaxed_in": "r²SCAN+rVV10", "starting_structure": "a calculated one from the Alexandria database"}, "ground_state": {"method": "r²SCAN+rVV10", "program": "our DFT code", "energy_above_hull_meV_per_atom": 5, "magnetic_order_without_the_4f_moments_of_Dy": "ferromagnetic", "kind_of_order_is_decided_in_this_method": false}, "notes_on_the_results": {"notes": ["Every transition is moved up by 2.15 eV, which makes the least direct gap 2.87 eV, as in HSE06. That is also its band gap. The calculated cell is nearly 4 copies of a smaller one, whose bands it folds together, so the least direct gap here may be an indirect gap of that smaller cell.", "The transition across r²SCAN+rVV10's least direct gap, at Γ in this cell's folded zone, is weak: its Kane energy 2|p|²/m is 0.04 eV, as a mean over polarisations (0.06 across c and 0.00 along c). That is summed over the 2 transitions within about 0.03 eV of the lowest. The first transition at that point whose mean Kane energy is 1 eV or more lies 2.40 eV higher.", "Some polarisation reaches 1 per μm at 2.94 eV, and at 3.03 eV all of them do, a spread of 0.09 eV. By axis, it is first reached at 2.94 eV across c and 3.03 eV along c.", "Up to 10 eV, the mean ε₂, smoothed by 0.1 eV, has peaks of 0.46 at 3.1 eV, 5.7 at 6.2 eV and 7.7 at 9.0 eV.", "The mean indices, the absorption, its onsets and the efficiency are from n and k averaged over the three principal polarisations, whose permittivities are the eigenvalues of the complex tensor. The electronic permittivity is the mean of those eigenvalues in the static limit, and so needn't be the mean index squared.", "Sunlight (AM1.5G) offers 2.6 mA/cm² above the band gap of 2.87 eV, of which a film 500 nm thick on a mirror, with no reflection at its front, absorbs 2.0. With only the radiative loss of a perfect absorber with that gap, a film's efficiency would be 4.6%. That is as uncertain as the absorption near the edge.", "The shift exceeds the gap that it corrects, so the strength of the absorption near the edge is uncertain. Where that absorption is strong, the index is uncertain too, even at long wavelengths. A first run for the spectrum, which isn't listed, settled in another electronic state. It was repeated with the program's search for lower states left on, as it is by default, and then reached the ground state's energy. The same happened to the run for the transitions at the least direct gap. In a magnet one shift for all transitions is crude, and those within an ion's own shell, which colour many such crystals, are missing. The 4f electrons of Dy are held in the core, so every transition from or to them is missing, and the real crystal can absorb light below these onsets. r²SCAN+rVV10 misplaces the f levels of Ce, so the transitions from or to them are unreliable.", "The remaining notes are on the crystal's structure and ground state.", "The magnetic order is undecided, since the lowest states are too close to rank with confidence.", "The gap depends on the order: in r²SCAN+rVV10 and on the same k-points, another state, with opposed spins and no net moment, has a gap that is 0.05 eV wider."]}, "run_times": {"this_property": ["Our DFT code, HSE06 single point with band energies (16 atoms, 16 k-points, bands at 2 k-points, spin-polarised): 3.8 min on 16 vCPUs (Intel Xeon).", "Our DFT code, r²SCAN+rVV10 single point with independent-particle optics, 2 runs (16 atoms, 98 k-points, spin-polarised): 87 s (1 k-point for the optics, 66 empty bands) and 7.7 min (120 empty bands, k·p interpolation between the k-points) on 16 vCPUs (Intel Xeon).", "Together these used 3.4 vCPU-hours."]}}